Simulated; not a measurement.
{"formula": "CaSnO3", "space_group": "Pnma", "property": "relaxed structure and ground state", "method": {"name": "optB88-vdW", "program": "VASP 6.6.1", "in_general": "The crystal is relaxed with density functional theory in VASP, a plane-wave PAW code, using optB88-vdW, a nonlocal van der Waals functional, with spin. DFT starts from a learned potential's guess (PET-MAD or PET-OMat) where that lies near the starting structure, and from the starting structure too where the guess goes far. A few collinear magnetic orders are tried wherever a moment survives, and the relaxation keeps the starting symmetry unless such an order lowers it. All this is at 0 K, for perfectly ordered crystals, without zero-point energy, spin–orbit coupling or a Hubbard U. VASP gives the energies, forces and stresses, and our own optimiser moves the atoms and the cell, with the stress corrected for the finite cutoff."}, "values": {"volume_Å3_per_atom": 12.61, "density_g_per_cm3": 5.44, "formation_energy_eV_per_atom": -2.509, "band_gap_eV": 2.47, "least_direct_gap_eV": 2.56, "magnetic_order": "none"}, "structure": {"cell": {"a": 5.73, "b": 7.945, "c": 5.542}, "sites": [["Ca", "4c", 0.0557, 0.25, 0.4849], ["Sn", "4a", 0, 0, 0], ["O", "4c", 0.4564, 0.25, 0.6099], ["O", "8d", 0.1997, 0.5576, 0.6956]], "relaxed_in": "optB88-vdW", "starting_structure": "a measured one from the Crystallography Open Database", "before_relaxation": {"space_group": "Pnma", "cell": {"a": 5.681, "b": 7.906, "c": 5.532}, "sites": [["Ca", "4c", 0.0509, 0.25, 0.4869], ["Sn", "4a", 0, 0, 0], ["O", "4c", 0.4615, 0.25, 0.5994], ["O", "8d", 0.2019, 0.5514, 0.6992]]}}, "measured": ["Measured at an unlisted temperature: a = 5.681 Å, b = 7.906 Å and c = 5.532 Å (Vegas et al., Acta Crystallographica B, 1986; COD 9015404). The relaxed volume is 1.5% larger. In the measured cell, the relaxed fractional coordinates put every atom within 0.07 Å of its measured place."], "notes_on_the_results": {"notes": ["Relaxed CaSnO₃: space group Pnma, 20 atoms in the primitive cell, 12.61 Å³ per atom, 5.44 g/cm³", "Neighbours: Ca has 8 O at 2.32 to 2.83 Å [1 more O at 3.34 Å]. Sn has 6 O (2 at 2.08 and 4 at 2.09 Å) [SnO₆ octahedron]. O1 has 2 Sn at 2.09 Å (143° apart) and 2 Ca at 2.32 and 2.40 Å. O2 has 2 Sn at 2.08 and 2.09 Å (145° apart) and 3 Ca (1 at 2.34, 1 at 2.62 and 1 at 2.83 Å). The shortest Ca–Sn distance is 3.23 Å, Ca–Ca 3.87 Å and Sn–Sn 3.97 Å.", "Formation energy: −2.509 eV per atom, from fcc Ca (space group Fm-3m), grey Sn (space group Fd-3m) and O₂ molecules.", "Magnetism: no moments survive from a start with parallel spins.", "Band gap (optB88-vdW): 2.47 eV, indirect, from the zone-boundary point k = (0.5, 0, 0.5) to Γ. The least direct gap is 2.56 eV, at Γ. Here k is in the reciprocal axes of the conventional cell."]}, "run_times": {"this_calculation": ["VASP, optB88-vdW single point, 2 runs (20 atoms): 86 s (24 k-points, spin-polarised, light settings) and 1.9 min (90 k-points) on 32 vCPUs (AMD EPYC).", "The learned potential PET-OMat, finite-difference Hessian to precondition DFT's relaxation (20 atoms): 9 s on 4 vCPUs (Intel Xeon).", "VASP, optB88-vdW relaxation (20 atoms, 24 k-points, 3 steps): 2.7 min on 32 vCPUs (AMD EPYC).", "VASP, optB88-vdW single point with band energies (20 atoms, 36 k-points, bands at 80 k-points): 4.4 min on 32 vCPUs (AMD EPYC).", "Together these used 5.6 vCPU-hours."]}}